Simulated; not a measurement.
{"formula": "Sr3LaTi2O8", "space_group": "P1", "property": "altermagnetism and spin splitting", "method": {"name": "r²SCAN+U (U = 1.4 eV on Ti)", "program": "dft", "known_error": "Its classing of a given order agreed with a second analysis for all 137 antiferromagnets in our tests, so it is as sure as the calculated order and structure."}, "notes": ["The remaining notes are on the crystal's structure and ground state.", "r²SCAN+U can choose the wrong magnetic order, or give one to a crystal that really has none.", "A U can give moments to a compound with one d electron that really has none, as it does the metal SrVO₃, and VO₂, whose ions really pair.", "With a U, an order of the d orbitals can distort a crystal far more than it really does."], "caution": "The crystal's structure or ground state is in some doubt; see the notes after the results.", "structure": {"cell": {"a": 5.575, "b": 5.592, "c": 6.798, "alpha": 89.96, "beta": 66.18, "gamma": 89.89}, "sites": [["Sr", "1a", 0, 0, 0], ["Sr", "1a", 0.2104, 0.5016, 0.5741], ["Sr", "1a", 0.4942, 0.4907, 0.0041], ["La", "1a", 0.7033, 0.9796, 0.5695], ["Ti", "1a", 0.3537, 0.9958, 0.2869], ["Ti", "1a", 0.8576, 0.4946, 0.2794], ["O", "1a", 0.0172, 0.4753, 0.9701], ["O", "1a", 0.0814, 0.2447, 0.3126], ["O", "1a", 0.1011, 0.7434, 0.2826], ["O", "1a", 0.2032, 0.9764, 0.611], ["O", "1a", 0.5195, 0.0166, 0.9518], ["O", "1a", 0.6016, 0.2498, 0.3038], ["O", "1a", 0.6162, 0.7451, 0.2742], ["O", "1a", 0.6856, 0.5388, 0.6147]], "relaxed_in": "r²SCAN+U (U = 1.4 eV on Ti)", "starting_structure": "a guess, made by putting other elements into another crystal's structure, and relaxing or resizing it with learned potentials"}, "values": {"is_altermagnet": false, "largest_spin_moment_within_a_sphere_μB": 0.56}, "ground_state": {"method": "r²SCAN+U", "program": "dft", "energy_above_hull_meV_per_atom": 1, "magnetic_order": "antiferromagnetic"}, "notes_on_the_results": {"notes": ["In the calculated order, spins are opposed in all of the Ti1–Ti1 pairs at 5.58 Å and in all at 5.59 Å. An element's sites are numbered as they come in the structure. The real crystal's pattern can be another.", "It isn't an altermagnet, since a translation takes one spin's atoms to the other's, which makes the two spins' bands the same at every k-point. None of the orders that were searched is one.", "The remaining notes are on the crystal's structure and ground state.", "The crystal's relaxation began in space group Amm2 with 14 atoms in the primitive cell, and didn't keep that symmetry.", "The lowest calculated mixture of competing phases rests on the fitted energy of Ti, with which that metal's compounds are usually off by 0.1 eV for each of its atoms, and seldom by over 0.3. Alloys and other metal-rich compounds of Ti are left out in r²SCAN+U, and one of them might lower the mixture.", "Against the structure on which the magnetic orders were first compared, the lowest one's relaxation strains the crystal by up to 1.1%."]}}